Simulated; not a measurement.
{"formula": "KTl2SnBr6", "space_group": "P2_1/c", "property": "electric field gradients and quadrupole couplings", "method": {"name": "r²SCAN+rVV10", "program": "dft", "known_error": "In our tests on 74 crystals, none a known magnet or with a U, 83 quadrupole couplings lay typically 10% from the measured ones, but small ones can be far off, and in four salts with nearly degenerate d orbitals Fe's Mössbauer splittings were mostly 1.6 to 3 times too large."}, "notes": ["The gradients are for atoms at rest. Vzz is the tensor's principal value of largest size. A coupling is the size of eQVzz/h, for the isotope's tabulated quadrupole moment Q (Stone, IAEA, INDC(NDS)-0833, 2021). A site's number counts its element's sites in the structure's order.", "Spin–orbit coupling is left out, which can move the gradients at and beside Tl and Sn. In our tests it moved some heavy elements' by next to nothing, and Bi's in Bi₂Se₃ by over half.", "We haven't compared a gradient at Tl with measurement, so the known error doesn't cover it.", "The gradients are those of the magnetic state, whose order, uneven filling of the orbitals or slight distortion can give a site a gradient or an asymmetry that the structure's symmetry forbids. Where it makes a site's atoms differ, the largest is given. An NQR line leaves out the hyperfine field of that order, which would split it.", "The remaining notes are on the crystal's structure and ground state.", "r²SCAN+rVV10 can choose the wrong magnetic order, or give one to a crystal that really has none."], "caution": "Some of these results are doubtful; see the notes after them.", "values": {"sites": {"K": {"Vzz_1e21_V_per_m2": 1.03, "asymmetry": 0.24, "isotope": "39K", "quadrupole_coupling_size_MHz": 1.5, "highest_NQR_line_MHz": 0.756}, "Tl": {"Vzz_1e21_V_per_m2": -4.75, "asymmetry": 0.91}, "Sn": {"Vzz_1e21_V_per_m2": 0.73, "asymmetry": 0.55}, "Br1": {"Vzz_1e21_V_per_m2": 22.3, "asymmetry": 0.12, "Vzz_axis": "towards a neighbouring Sn", "isotope": "79Br", "quadrupole_coupling_size_MHz": 166, "highest_NQR_line_MHz": 83.4}, "Br2": {"Vzz_1e21_V_per_m2": 26.9, "asymmetry": 0.2, "Vzz_axis": "towards a neighbouring Sn", "isotope": "79Br", "quadrupole_coupling_size_MHz": 201, "highest_NQR_line_MHz": 101}, "Br3": {"Vzz_1e21_V_per_m2": 21.9, "asymmetry": 0.48, "Vzz_axis": "towards a neighbouring Sn", "isotope": "79Br", "quadrupole_coupling_size_MHz": 164, "highest_NQR_line_MHz": 84.8}}}, "structure": {"cell": {"a": 7.284, "b": 8.509, "c": 12.769, "beta": 121.14}, "sites": [["K", "2a", 0, 0, 0], ["Tl", "4e", 0.1973, 0.098, 0.7482], ["Sn", "2d", 0.5, 0, 0.5], ["Br", "4e", 0.131, 0.1595, 0.4523], ["Br", "4e", 0.2868, 0.713, 0.4286], ["Br", "4e", 0.4088, 0.0561, 0.2638]], "relaxed_in": "r²SCAN+rVV10", "starting_structure": "a calculated one from the Alexandria database"}, "ground_state": {"method": "r²SCAN+rVV10", "program": "dft", "energy_above_hull_meV_per_atom": 69, "magnetic_order": "antiferromagnetic", "kind_of_order_is_decided_in_this_method": false}, "notes_on_the_results": {"notes": ["By Löwdin's projections, Br1's p orbital along the axis of Vzz holds 1.67 electrons, and the two across it 1.86 each on average; Br2's p orbital along the axis of Vzz holds 1.63 electrons, and the two across it 1.89 each on average; Br3's p orbital along the axis of Vzz holds 1.66 electrons, and the two across it 1.87 each on average. These counts move charge from anions to cations, so they compare only between sites with like neighbours, and to about 0.03 electron. In our tests such counts followed large changes of a gradient, but not always those of about 10%.", "Where the asymmetry is near 1, Vzz's sign and axis say little.", "The remaining notes are on the crystal's structure and ground state.", "The magnetic order is undecided, since the lowest states are too close to rank with confidence. The spins lie 7.3 Å or more apart and hardly couple, so they would be paramagnetic at all but the lowest temperatures.", "The gap depends on the order: in r²SCAN+rVV10 and on the same k-points, another state, with a net moment of 1.0 μB per formula unit, has a gap that is 0.05 eV narrower.", "The ground state's band edges weren't searched for again with spin–orbit coupling, so its gap with that may be too wide.", "In r²SCAN+rVV10, a gap as narrow as this crystal's is often half the real one, or less."]}, "run_times": {"this_property": ["r²SCAN+rVV10 single point with electric field gradients (40 atoms, 36 k-points, spin-polarised): 1.9 min on 16 vCPUs (Intel Xeon).", "r²SCAN+rVV10 single point (40 atoms, 36 k-points, spin-polarised): 2.4 min on 16 vCPUs (Intel Xeon).", "Together these used 70 vCPU-minutes."]}}